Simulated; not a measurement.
{"formula": "BaAg2Sn", "space_group": "R-3m", "property": "orbital make-up of the electronic states", "method": {"name": "r²SCAN, with Löwdin's projections of the states", "program": "our DFT code", "known_error": "In our tests on 61 crystals, our DFT code and VASP agreed within 0.05 eV on a centre and 1 point on a share nine times in ten, but another choice of orbitals often changes a share by 10 to 60% of itself, and typically moves a centre by 0.1 eV, or by 0.3 for an early metal's d and 0.7 for a metal's p."}, "notes": ["Our DFT code projects the states on free atoms' orbitals, made orthogonal by Löwdin's method, and our own script averages over energy, so counts and shares are approximate.", "A shell's centre is the mean energy of the middle 80% of its filled states, over all its element's atoms, and its marks are the means around their 10% and 90% points. Its count includes its share of the bonds, so a formally empty shell has one too.", "Energies are from the Fermi level, and states are counted down to −12 eV, or −17 for Ba 5p, Sn 5s and Sn 5p. A shell may have gaps between its marks, so its centre is a mean and needn't be a level. Weight in a distant band can pull a mark far out, and the centre too.", "Densities of states are of both spins, and are converged to about 5%, except beside narrow peaks and in dips. Those at the Fermi level are averaged over about 0.1 eV, so beside a steep edge they take in its tail.", "The rest of the states lies in shells that aren't named, such as most elements' outer s, or in no orbital, as between the atoms. Most metals' empty p shells aren't projected on, so their neighbours' counts and shares take in part of that weight.", "The empty d shell of Ba is projected on for the shares, and not for the counts.", "The d shell of Ba is wide enough to take in part of the neighbours' states, so its weight at the Fermi level can be too high.", "These states are calculated without spin–orbit coupling, which would split Ba 5p and Sn 5p."], "structure": {"cell": {"a": 4.847, "c": 16.863}, "sites": [["Ba", "3a", 0, 0, 0], ["Ag", "6c", 0, 0, 0.199], ["Sn", "3b", 0, 0, 0.5]], "relaxed_in": "r²SCAN", "starting_structure": "a calculated one from the Alexandria database"}, "values": {"filled_shells": {"Ba 5p": {"electrons_per_atom": 6.0, "centre_eV": -14.35, "lower_mark_eV": -14.4, "upper_mark_eV": -14.3}, "Ag 4d": {"electrons_per_atom": 9.9, "centre_eV": -5.22, "lower_mark_eV": -5.9, "upper_mark_eV": -4.5}, "Sn 5s": {"electrons_per_atom": 1.6, "centre_eV": -7.59, "lower_mark_eV": -8.7, "upper_mark_eV": -2.8}, "Sn 5p": {"electrons_per_atom": 3.8, "centre_eV": -2.32, "lower_mark_eV": -5.8, "upper_mark_eV": -0.7}}, "states_at_the_fermi_level_per_eV_per_atom": 0.29, "mean_states_per_eV_per_atom_in_ranges_from_the_fermi_level": {"−1.5 to 0 eV": 0.43, "−0.3 to 0 eV": 0.25, "0 to 0.3 eV": 0.34, "0 to 1.5 eV": 0.53}, "shares_at_the_fermi_level_percent": {"Ba 5d": 42, "Sn 5p": 27, "Ag 4d": 6, "Sn 5s": 3, "the rest": 21}, "states_at_the_fermi_level_per_eV_per_atom_of_its_element": {"Ba 5d": 0.48, "Ag 4d": 0.034, "Sn 5s": 0.039, "Sn 5p": 0.31}}, "ground_state": {"method": "r²SCAN", "program": "our DFT code", "energy_above_hull_meV_per_atom": 78, "magnetic_order": "none"}, "notes_on_the_results": {"notes": ["Within 1.5 eV of the Fermi level the density of states, per eV and atom and averaged over about 0.1 eV, is highest (0.75) at +1.00 eV. Within 1.5 eV of the Fermi level it is lowest (0.20) at −0.40 eV.", "The remaining notes are on the crystal's structure and ground state.", "Another structure of this formula, one from Alexandria in space group Pnma, lies 17 meV per atom below the crystal."]}, "run_times": {"this_property": ["Our DFT code, r²SCAN single point with density of states, 2 runs (4 atoms, 9×9×9 k-mesh, 16×16×16 k-mesh for the density of states): 63 to 64 s each on 4 vCPUs (Intel Xeon).", "Of these, the runs added for the analysis of the shells (methods run: r²SCAN) used 4.3 vCPU-minutes.", "Of these, the runs added for the analysis of the Fermi level (methods run: r²SCAN) used 4.2 vCPU-minutes.", "A calculation may also rest on runs that weren't added for it."]}}